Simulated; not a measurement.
{"material": "amorphous Si₂₃Te₇₇", "nominal_atomic_percent": {"Si": 23.0, "Te": 77.0}, "how_its_cells_were_made": "A learned potential (a NEP) cooled 6 melts of about 100 atoms (starting temperature 1200 K) at 0.7 K/ps, under 0.3 GPa, and another, PET-MAD, annealed them. VASP, in r²SCAN+rVV10 without spin, then relaxed each glass's atoms and volume at 0 K. The melts were cooled under a load, which was chosen to bring six trial glasses near their measured densities. So fast a quench leaves more disorder than a real glass has, and the composition may really crystallise or unmix.", "cell": "Number 2 of 6. One cell's values scatter about the glass's.", "atoms_in_the_cell": {"Si": 23, "Te": 77}, "structure": {"method": "A learned potential's quench, last relaxed in r²SCAN+rVV10 by our DFT code.", "cubic_cell_side_angstrom": 15.392, "positions_angstrom": {"Si": [[13.7, 15.34, 13.37], [6.66, 3.91, 9.19], [3.76, 11.46, 10.87], [14.38, 2.09, 6.05], [14.38, 5.21, 6.6], [2.74, 5.25, 2.12], [4.41, 5.32, 0.47], [6.76, 3.53, 6.87], [7.88, 11.32, 4.73], [4.62, 2.2, 1.62], [13.71, 9.38, 0.51], [11.33, 14.15, 9.25], [6.72, 12.31, 12.62], [9.12, 5.42, 5.8], [2.63, 9.22, 7.91], [6.66, 14.43, 1.18], [9.14, 4.62, 11.15], [14.43, 11.93, 14.4], [6.01, 11.26, 7.3], [11.72, 7.19, 4.78], [13.02, 13.79, 6.24], [11.69, 7.03, 11.92], [13.85, 10.41, 4.25]], "Te": [[4.25, 15.1, 1.61], [13.64, 1.07, 3.86], [4.33, 8.71, 2.13], [5.12, 8.93, 7.7], [0.62, 5.78, 0.81], [15.36, 9.6, 13.99], [8.88, 5.17, 13.58], [8.13, 15.05, 3.17], [11.48, 9.59, 4.0], [6.69, 8.3, 15.25], [10.17, 1.08, 15.28], [14.67, 9.83, 6.53], [3.69, 7.26, 14.45], [9.44, 7.77, 12.82], [10.62, 13.11, 11.61], [8.45, 10.68, 7.13], [10.29, 10.44, 10.62], [1.76, 10.16, 10.11], [8.43, 11.78, 14.36], [7.57, 8.95, 3.82], [6.69, 2.88, 2.81], [0.61, 3.71, 10.12], [12.27, 7.31, 0.53], [12.26, 3.45, 0.81], [3.1, 14.04, 7.02], [1.88, 10.57, 5.92], [13.72, 12.92, 3.97], [12.5, 12.18, 8.1], [9.33, 14.74, 7.84], [6.65, 5.86, 5.85], [0.35, 1.41, 13.35], [4.37, 3.12, 14.66], [5.19, 14.36, 12.88], [8.12, 2.38, 10.63], [11.59, 4.92, 10.49], [7.77, 6.15, 9.66], [14.82, 6.64, 8.66], [14.08, 6.41, 4.4], [15.0, 3.23, 1.23], [3.46, 11.2, 2.47], [11.22, 0.13, 5.86], [0.38, 13.44, 0.53], [7.5, 0.34, 14.54], [6.7, 5.82, 1.42], [7.97, 12.94, 10.47], [5.73, 12.61, 5.18], [6.29, 11.93, 0.79], [12.94, 0.56, 9.78], [14.13, 13.12, 12.17], [9.2, 3.02, 6.51], [5.47, 10.15, 12.17], [0.95, 3.67, 6.11], [15.36, 9.57, 2.42], [13.23, 6.06, 13.69], [3.96, 1.04, 8.27], [10.04, 5.79, 3.41], [11.45, 0.97, 12.68], [2.1, 6.75, 7.96], [1.51, 5.18, 12.23], [8.93, 8.98, 1.44], [5.16, 1.94, 5.81], [2.57, 2.88, 2.98], [4.22, 5.83, 11.75], [13.47, 14.98, 0.48], [10.7, 6.95, 7.08], [2.69, 13.16, 12.36], [1.42, 15.08, 5.08], [2.94, 6.96, 3.98], [12.23, 11.38, 0.15], [12.63, 3.48, 7.19], [1.48, 1.14, 10.85], [9.52, 12.65, 3.36], [11.65, 3.2, 3.51], [5.12, 12.83, 9.14], [14.99, 15.28, 7.29], [12.65, 8.99, 10.63], [4.21, 3.98, 9.52]]}}, "density": {"method": "The volume that VASP's r²SCAN+rVV10 gave after the learned potential's quench.", "known_error": "It was about 4% under the measured density in 32 chalcogenide glasses and films.", "g_per_cm3": 4.77}, "thermal_conductivity": {"method": "Calculated by the harmonic theory of Allen and Feldman, in r²SCAN+rVV10 without spin, by our plane-wave PAW DFT code. That relaxed the cell's atoms again at its volume, to 0.003 eV/Å, and found its force constants by perturbation theory, at 300 eV and Γ. They were interpolated to 4×4×4 wavevectors. The long-ranged forces of the Born charges are left out in this cell, where the filled and empty levels at that k-point, which may be a defect's, lie within 0.5 eV, and the levels there are smeared by 0.05 eV. A mode's diffusivity sums its couplings to the others by the heat flux, and we gave that sum's delta function a Gaussian's standard deviation of 0.29 meV, which is four spacings of the lower half of the modes. The modes have Bose–Einstein statistics, and the structure is frozen at every temperature. Anharmonicity, the long free paths of sound waves, any electrons' heat and a film's interfaces are left out.", "known_error": "It usually reads low, and it failed its check on changes. For about 35 chalcogenide glasses and films at room temperature, it gave a median of about 0.75 of the measured value, and 0.6 to 1.15 for eight in ten. Most bulk selenides read about 0.7, as did Ge₂Sb₂Te₅, the best-measured film, while one laboratory's films and two Te-rich glasses mostly read high. It followed the changes among bulk Ge–Ga–Se glasses, but among like tellurides it did worse than assuming none. Other temperatures are unchecked, and many such glasses soften or crystallise below 600 K.", "at_300_k_w_per_m_k": 0.112, "along_x_y_and_z_at_300_k_w_per_m_k": [0.105, 0.119, 0.111], "by_temperature_w_per_m_k": {"100 K": 0.105, "150 K": 0.109, "200 K": 0.11, "250 K": 0.111, "300 K": 0.112, "400 K": 0.112, "500 K": 0.113, "600 K": 0.113}}, "run_times": ["r²SCAN+rVV10 relaxation, perturbation theory and Allen–Feldman sums in our DFT code (100 atoms): 2,881 s on 16 vCPUs (AMD EPYC)."]}